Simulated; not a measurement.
{"formula": "YCuO2", "space_group": "P6_3/mmc", "property": "point defect", "of": {"defect": "O vacancy"}, "method": {"name": "r²SCAN supercell at one k-point, searched from several starting structures in PBEsol, corrected for its size, and set against HSE06's band edges", "program": "VASP 6.6.1, with our DFT code for the band edges and the permittivity, and pydefect 0.10.1 for the correction", "known_error": "Seven anion vacancies' levels were 0.6 eV from measured ones on average; formation energies were 0.5 eV off for Schottky and Frenkel pairs, nearly all in halides, and a like calculation of neutral oxygen vacancies was 0.8 eV off."}, "notes": ["Charges from +2 to −4 were calculated, in a supercell of 72 atoms whose images lie 10.6 Å apart. There, at one mean-value k-point, away from Γ, VASP relaxed 14 defect structures with PBEsol, and then, with r²SCAN, the best at each charge that the defect held. A relaxation stops, often at its first step in the second functional, once it is predicted to gain under 4 meV more in the first or 8 meV in the second, and that gain is counted. One that runs out of steps may have up to 50 meV left. The size correction (after Kumagai and Oba) uses a static permittivity of 7.7 to 11.6 by axis.", "O₂ is taken as no richer than at 1000 K and 1 bar, and all else is at 0 K.", "The remaining notes are on the crystal's structure and ground state.", "r²SCAN binds monovalent Cu in oxides too weakly against divalent Cu and the metal, by about 0.1 eV for each Cu atom in our test against measurement. So it makes Cu₂O unstable against CuO and Cu, though the real one is stable.", "r²SCAN puts Cu's and Ag's filled d levels too high, so such a compound's gap is typically 0.8 to 1.5 eV too narrow, and can close."], "caution": "Some of these results are doubtful; see the notes after them.", "values": {"host_band_gap_eV": 3.95, "stable_charges": [2, 1, 0], "further_charges_may_be_stable": true, "transition_levels": [{"charges": "+2/+1", "above_valence_band_eV": 0.97, "below_conduction_band_eV": 2.98}, {"charges": "+1/0", "above_valence_band_eV": 1.33, "below_conduction_band_eV": 2.61}], "formation_energy_with_fermi_level_at_valence_band_top_eV": {"+2": 1.66, "+1": 2.63, "0": 3.96}, "formation_energy_with_fermi_level_in_mid_gap_eV": 3.96, "growth_for_these_energies": {"favours_the_defect": "most", "chemical_potentials_from_elements_at_0_K_eV": {"O": -1.54}, "in_equilibrium_with": ["the phases into which the crystal would decompose, in its place", "elemental Cu", "solid Y₂O₃ from the Materials Project"]}, "unpaired_electrons": {"+2": 0, "+1": 1, "0": 0}, "capture_of_a_carrier": {"charge_before": 1, "captures": "electron", "zero_phonon_line_eV": 2.61, "relaxation_energy_eV": 0.79, "mean_phonon_energy_meV": 33, "huang_rhys_factor": 23.8, "classical_barrier_to_nonradiative_capture_eV": 1.05, "emission_peak_if_radiative_eV": 1.82, "emission_width_at_300_K_eV": 0.51}}, "structure": {"cell": {"a": 3.533, "c": 11.329}, "sites": [["Y", "2a", 0, 0, 0], ["Cu", "2c", "1/3", "2/3", 0.25], ["O", "4f", "1/3", "2/3", 0.0904]], "relaxed_in": "r²SCAN", "starting_structure": "a calculated one from the Materials Project"}, "ground_state": {"method": "r²SCAN", "program": "our DFT code", "energy_above_hull_meV_per_atom": 20, "magnetic_order": "none"}, "notes_on_the_results": {"notes": ["Aligned by the mean electrostatic potential, HSE06's valence-band top lies 0.72 eV below r²SCAN's, and its conduction-band bottom 0.22 eV above r²SCAN's, whose gap is 3.00 eV with the supercell's settings. Unless it is said below, a deep level stays put while those edges move, so its depth changes by that edge's shift.", "At a charge of +2, one Cu atom nearby moves 1.3 Å, and then has 1 O at 1.86 Å. At a charge of +1, with one unpaired electron and 35% of the atoms' spin on two Cu, its nearest Cu (at first 1.81 Å away) moves about 0.1 Å outwards. At a charge of 0, its nearest Cu (at first 1.81 Å away) moves about 0.3 Å inwards. At a charge of −2, its nearest Cu (at first 1.81 Å away) moves about 0.3 Å inwards. At a charge of −4, one Cu atom nearby moves 1.1 Å towards the site, and then has 2 O at 2.07 Å and 1 Cu at 2.46 Å, while 6 other Cu atoms move 0.6 to 1.0 Å.", "These energies put the crystal 20 meV per atom above its competing phases of other formulas, which is within the functional's error, so it is taken as level with them, which narrows the chemical potentials' range or fixes them.", "At a charge of +1 the defect can capture an electron from the conduction-band bottom, which frees 2.61 eV. The atoms then move, by 6.9 amu^½ Å in mass-weighted distance, and give 0.79 eV to phonons, so the emission peaks at 1.82 eV. Of that relaxation, 0.22 eV is the correction for the cell's size, mostly for the ions' polarisation beyond it. The motion and its forces are only those within the cell. By the forces that set off that motion, the phonons' mean energy is 33 meV, and so the Huang–Rhys factor is 24. That makes the band 0.38 eV wide at half its height in the cold, and 0.51 eV at 300 K. The two states' parabolas cross 1.1 eV up, which is the classical barrier to capture without light. Any error in HSE06's gap passes into these energies. Stiff modes rule the phonons' mean energy, so the Huang–Rhys factor is a lower bound. The electron is taken from its band's edge, though by this method it first traps itself in this crystal, by perhaps 0.81 eV, which would lower the zero-phonon line by as much. In our tests in GaN, this method's emission peaks were 0.15 to 0.9 eV too low.", "At a charge of −4 the defect has more electrons than its kind usually holds. The extra electrons may be trapped on the host's atoms beside it, and no run shows whether they would be lower if trapped far away.", "At a charge of −2, but for the move of the conduction-band bottom to HSE06's, electrons are bound hardly more deeply than in the perfect crystal, if at all, and may lie on the host. So that charge isn't counted. At a charge of −4, but for the move of the conduction-band bottom to HSE06's, electrons are bound hardly more deeply than in the perfect crystal, if at all, and may lie on the host. So that charge isn't counted. Whether a charge more negative than 0 is stable isn't known, since that turns on an energy that this method can't give.", "These numbers aren't settled, and are only for information. With the Fermi level at the valence-band top, the formation energy came out at 7.34 eV at a charge of −1, 10.10 eV at −2, 13.86 eV at −3 and 17.25 eV at −4. Counted from the valence-band top, the runs put the level (0/−2) at 3.07 eV and the level (−2/−4) at 3.58 eV.", "Only the nearest neighbours are listed, so longer bonds may be left out. HSE06 often makes so wide a gap too narrow, by a few tenths of an eV or, in the widest, by over 2 eV, so levels may lie further from one edge or both than is given, and one just inside the true gap may be missed. The edges' error also passes into the formation energies of charged states, and of those with a shallow or localised carrier."]}, "run_times": {"this_property": ["Our DFT code, r²SCAN single point (8 atoms, 98 k-points): 5 s on 4 vCPUs (Intel Xeon 6975P-C).", "Our DFT code, HSE06 single point with band energies (8 atoms, 98 k-points, bands at 2 k-points): 18 s on 16 vCPUs (AMD EPYC).", "Our DFT code, r²SCAN single point with band energies (8 atoms, 192 k-points, bands at 4 k-points): 6 s on 4 vCPUs (AMD EPYC).", "Our DFT code, r²SCAN DFPT Γ-point phonons, permittivity and Born charges with their ground state (8 atoms, 98 k-points, further k-points of its own for the field's response): 65 s on 4 vCPUs (Intel Xeon Platinum 8259CL).", "pydefect, finite-size charge corrections, 19 runs: 2 to 4 s each on 4 vCPUs (AMD EPYC), summing to 44 s.", "Its runs, timed or not, include those on the perfect crystal, and any on an element, but not those behind its hull of competing phases."]}}